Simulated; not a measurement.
{"formula": "Ti3CrCo2", "space_group": "Cmmm", "property": "optical response and colour of a metal", "method": {"name": "r²SCAN", "program": "dft", "known_error": "In our tests on 21 metals, its reflectance near 633 nm missed the measured one by 4 percentage points in the median, but by 19 to 28 in copper, TiN and AuAl₂, and in an earlier test by 38 in VN."}, "notes": ["The spectrum is that of independent particles, without local fields or spin–orbit coupling. The free electrons' damping isn't calculated, but taken as 0.1 eV. The transitions between bands are smeared by 0.1 eV, and their lifetimes, which would smooth peaks and dips, are left out.", "A reflectance is a flat surface's at normal incidence, and the colour is that of its mirror reflection in daylight. They and ε are means over polarisations. The film is free-standing and has that mean ε, and the sunlight is AM1.5G. The sphere is far smaller than the wavelength, and a value for a range is a mean over photon energy. The dip is the lowest clear local minimum from 390 to 750 nm, and its place is only rough.", "These are the figures of the magnetic order that is given, and can change much with that order. The plasma energy and colour can be far off if the moments are false.", "The lowest plasmon is taken as the first energy at which ε₁ rises through zero with an ε₂ under 2, or under 5 if that zero is sharp. The strongest peak of energy loss can lie far higher. Over 8 eV ε₁ often grazes zero, so the plasmon can be many eV wide, and another zero could have counted. Its energy hasn't been tested against measurement.", "The remaining notes are on the crystal's structure and ground state.", "r²SCAN puts the magnetic metals Cr, Fe and Co too low in energy beside many of their compounds, so one that has been made can seem unstable, most of all where that element is among its competing phases.", "r²SCAN can give a metal moments that are too large, or that the real one lacks, and can choose the wrong order."], "structure": {"cell": {"a": 4.271, "b": 12.812, "c": 2.973}, "sites": [["Ti", "2a", 0, 0, 0], ["Ti", "4i", 0, 0.3323, 0], ["Cr", "2c", 0.5, 0, 0.5], ["Co", "4j", 0, 0.1662, 0.5]], "relaxed_in": "r²SCAN", "starting_structure": "a calculated one from the Alexandria database"}, "values": {"unscreened_plasma_energy_of_free_electrons_eV": 4.21, "least_unscreened_plasma_energy_over_polarisations_eV": 3.85, "polarisation_of_plasmon_and_onset": "along a", "lowest_plasmon_eV": 16.2, "interband_onset_eV": null, "reflectance_percent": {"450 nm": 54, "550 nm": 52, "633 nm": 53, "650 nm": 53}, "permittivity_at_633_nm": {"ε1": 7.2, "ε2": 24}, "dip_in_reflectance": {"wavelength_nm": 560, "reflectance_percent": 52}, "interband_ε2": {"0.5 eV": 62, "0.75 eV": 31, "1 eV": 24, "1.25 eV": 25, "1.5 eV": 24, "2 eV": 24, "3 eV": 24, "5 eV": 9.6}, "colour_CIELAB": {"L*": 77, "a*": 1, "b*": -2, "C*": 2}, "sunlight_absorbed_by_an_opaque_piece_percent": 44, "daylight_through_a_10_nm_film_percent": 19, "width_of_hyperbolic_range_eV": 0.0, "absorption_of_a_small_sphere_in_water_um2_per_um3": {"400 to 700 nm": 9.7, "700 to 1350 nm": 5.0}, "mean_interband_ε2_from_800_to_2500_nm": 30}, "ground_state": {"method": "r²SCAN", "program": "dft", "energy_above_hull_meV_per_atom": 52, "magnetic_order": "ferromagnetic"}, "notes_on_the_results": {"notes": ["The free electrons' plasma energy is 4.21 eV (4.4 along a, 3.9 along b and 4.3 along c). The plasmon is given for light polarised along a, where the crystal conducts best. That polarisation's ε₁ first rises through zero at 1.11 eV, but with an ε₂ of 26 that is too damped to count as a plasmon. The lowest zero that is sharp, or has little loss, is the plasmon at 16.20 eV.", "Up to 8 eV, the mean ε₂ of the transitions between bands has a local peak of 3.8 at 7.6 eV. For light polarised along a, the ε₂ of the transitions between bands is already over 1 at 0.3 eV, the lowest energy that is looked at, so no onset is given. A clear window, in which it stays under 1 just above the plasmon, is looked for only where the plasmon lies under 5 eV.", "At 633 nm, depending on the polarisation, it reflects 50% along a, 54% along b and 54% along c, a contrast of 5 points by the unrounded values.", "The absorption of a small sphere of it in water has no strong, clear peak between 0.5 and 5 eV, but rises to 44 μm² per μm³ by 5 eV. The sphere's plasmon needs ε₁ near −3.5 and a small ε₂.", "From 0.91 eV to 1.10 eV, ε₁ is negative for one polarisation and positive for another, and that is the widest of several such stretches. But to count as hyperbolic it has to be larger in size than ε₂ in both, and no such range is 0.05 eV wide. Within that stretch it comes nearest at 1.02 eV, where ε is −2.9 + 27i along a, 1.6 + 21i along b and 3.2 + 30i along c."]}, "run_times": {"this_property": ["r²SCAN single point with independent-particle optics (6 atoms, 1,056 k-points, 56 empty bands, spin-polarised): 30 min on 4 vCPUs (AMD EPYC)."]}}